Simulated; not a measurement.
{"material": "amorphous Tm₂O₃ on GaN", "family": "amorphous insulators on GaN and silicon carbide", "design": {"channel": "GaN", "host": "Tm", "guest": null, "share": 0.5, "nitrogen": 0}, "what": "one periodic stack of amorphous Tm₂O₃ and GaN(0001), with two interfaces", "formula": "Ga120Tm42H18N120O72", "method": "Quenched from the melt with the learned potential PET-MAD, and partly relaxed in r²SCAN (our DFT code) with the channel's inner planes held. The barriers use this stack's line-up, HSE06 edges for the channel, and dielectric-dependent PBE0 edges for the vibrating glass. The channel is two mirrored halves, whose backs are capped with hydrogen and face each other across a gap.", "check_against_measurements": {"summary": "Barriers for holes were compared with 18 photoemission values from three groups, mostly of simple oxides on GaN. A change of insulator within one group's values was 0.63 eV off, against 1.03 eV for predicting no change, but among the metal oxides alone it was hardly better than predicting no change. Barriers for electrons failed the same check (1.6 eV off, no better than no change), and oxynitrides, the interface's own dipole and the other properties are unchecked.", "properties": {"barrier for holes": {"bar": "missed, with an error in a change of 0.63 eV, where 0.5 was allowed and predicting no change gives 1.03", "least_change_taken_as_resolved": "0.65 eV"}}, "failed": {"barrier for electrons": "an error in a change of 1.63 eV, against a bar of 0.50 and 1.60 for predicting no change"}}, "known_limit": "Against 12 measured cases on GaN and SiC, ten of this method's conduction edges were within about 0.8 eV, as often high as low. MgO's was about 3 eV too low, and that of an oxide of Al and Ti 1.5 eV too high. So a change in the barrier for electrons between insulators was no better than predicting none. Where our DFT code holds a lanthanide's 4f shell in the core, it uses pslibrary's PAW files with an added f projector. That projector was set by agreement with VASP, so a repeat in VASP isn't wholly independent.", "caveats": ["The learned potential treated Tm as Lu. DFT has Tm with its 4f shell in the core, so the edges leave out any 4f levels.", "By our own rule, a cell is partly crystallised if its cations' strongest Bragg peak is over half a perfect crystal's. Glassy ones have 0.15 to 0.4 of it, and some lie between.", "The hybrid's gaps of these glasses can miss those of real films by about 2 eV either way. Silica's is 9.9 eV against a measured 8.9 (Afanas'ev and Stesmans, 2000), and MgO's barriers on GaN are 2.3 eV for holes and 0.1 for electrons, against a measured 1.2 and 2.8 (Supardan and colleagues, 2019)."], "quench_ps": 13.8, "partly_crystallised": false, "strongest_bragg_peak_of_the_cations": 0.346, "barriers_ev": {"electrons": 1.61, "holes": 0.895}, "r2scan_gap_at_one_k_point_ev": 2.001, "largest_force_left_ev_angstrom": 0.099, "structure_from_learned_potential": {"lattice_angstrom": [[9.567, 5.524, 0.0], [-9.567, 5.524, 0.0], [0.0, 0.0, 46.996]], "sites_fractional": [["Ga", 0.0134, 0.4948, 0.5959], ["Ga", 0.1613, 0.8271, 0.5958], ["Ga", 0.9951, 0.9953, 0.5972], ["Ga", 0.1673, 0.3278, 0.5988], ["Ga", 0.337, 0.6699, 0.5986], ["Ga", 0.3391, 0.1679, 0.5952], ["Ga", 0.5037, 0.4987, 0.6003], ["Ga", 0.6672, 0.8384, 0.5987], ["Ga", 0.4974, 0.999, 0.598], ["Ga", 0.6808, 0.3443, 0.5981], ["Ga", 0.8355, 0.6673, 0.5886], ["Ga", 0.8352, 0.1654, 0.5999], ["N", 0.1722, 0.6653, 0.5824], ["N", 0.3305, 0.9962, 0.5832], ["N", 0.1676, 0.1638, 0.5837], ["N", 0.3364, 0.4991, 0.5859], ["N", 0.501, 0.8337, 0.5835], ["N", 0.5093, 0.3389, 0.5839], ["N", 0.6664, 0.6672, 0.5849], ["N", 0.8315, 0.9999, 0.5836], ["N", 0.6686, 0.1699, 0.5854], ["N", 0.8468, 0.5046, 0.5825], ["N", 0.0003, 0.834, 0.5813], ["N", 0.0018, 0.3244, 0.5831], ["Ga", 0.1679, 0.6664, 0.5415], ["Ga", 0.3335, 0.9995, 0.5417], ["Ga", 0.1665, 0.1667, 0.5421], ["Ga", 0.3332, 0.4997, 0.5431], ["Ga", 0.4996, 0.8332, 0.5422], ["Ga", 0.5017, 0.3348, 0.5422], ["Ga", 0.6638, 0.6668, 0.5415], ["Ga", 0.8329, 0.0004, 0.5423], ["Ga", 0.6672, 0.1667, 0.5429], ["Ga", 0.8349, 0.4984, 0.5406], ["Ga", 0.0022, 0.8357, 0.5402], ["Ga", 1.0, 0.3308, 0.5419], ["N", 0.0, 0.5, 0.5281], ["N", 0.1667, 0.8333, 0.5281], ["N", 0.0, 0.0, 0.5281], ["N", 0.1667, 0.3333, 0.5281], ["N", 0.3333, 0.6667, 0.5281], ["N", 0.3333, 0.1667, 0.5281], ["N", 0.5, 0.5, 0.5281], ["N", 0.6667, 0.8333, 0.5281], ["N", 0.5, 0.0, 0.5281], ["N", 0.6667, 0.3333, 0.5281], ["N", 0.8333, 0.6667, 0.5281], ["N", 0.8333, 0.1667, 0.5281], ["Ga", 0.0, 0.5, 0.4865], ["Ga", 0.1667, 0.8333, 0.4865], ["Ga", 0.0, 0.0, 0.4865], ["Ga", 0.1667, 0.3333, 0.4865], ["Ga", 0.3333, 0.6667, 0.4865], ["Ga", 0.3333, 0.1667, 0.4865], ["Ga", 0.5, 0.5, 0.4865], ["Ga", 0.6667, 0.8333, 0.4865], ["Ga", 0.5, 0.0, 0.4865], ["Ga", 0.6667, 0.3333, 0.4865], ["Ga", 0.8333, 0.6667, 0.4865], ["Ga", 0.8333, 0.1667, 0.4865], ["N", 0.1667, 0.6667, 0.4729], ["N", 0.3333, 1.0, 0.4729], ["N", 0.1667, 0.1667, 0.4729], ["N", 0.3333, 0.5, 0.4729], ["N", 0.5, 0.8333, 0.4729], ["N", 0.5, 0.3333, 0.4729], ["N", 0.6667, 0.6667, 0.4729], ["N", 0.8333, 1.0, 0.4729], ["N", 0.6667, 0.1667, 0.4729], ["N", 0.8333, 0.5, 0.4729], ["N", 0.0, 0.8333, 0.4729], ["N", 1.0, 0.3333, 0.4729], ["Ga", 0.1667, 0.6667, 0.4312], ["Ga", 0.3333, 1.0, 0.4312], ["Ga", 0.1667, 0.1667, 0.4312], ["Ga", 0.3333, 0.5, 0.4312], ["Ga", 0.5, 0.8333, 0.4312], ["Ga", 0.5, 0.3333, 0.4312], ["Ga", 0.6667, 0.6667, 0.4312], ["Ga", 0.8333, 1.0, 0.4312], ["Ga", 0.6667, 0.1667, 0.4312], ["Ga", 0.8333, 0.5, 0.4312], ["Ga", 0.0, 0.8333, 0.4312], ["Ga", 1.0, 0.3333, 0.4312], ["N", 0.0, 0.5, 0.4176], ["N", 0.1667, 0.8333, 0.4176], ["N", 0.0, 0.0, 0.4176], ["N", 0.1667, 0.3333, 0.4176], ["N", 0.3333, 0.6667, 0.4176], ["N", 0.3333, 0.1667, 0.4176], ["N", 0.5, 0.5, 0.4176], ["N", 0.6667, 0.8333, 0.4176], ["N", 0.5, 0.0, 0.4176], ["N", 0.6667, 0.3333, 0.4176], ["N", 0.8333, 0.6667, 0.4176], ["N", 0.8333, 0.1667, 0.4176], ["Ga", 0.0, 0.5, 0.376], ["Ga", 0.1667, 0.8333, 0.376], ["Ga", 0.0, 0.0, 0.376], ["Ga", 0.1667, 0.3333, 0.376], ["Ga", 0.3333, 0.6667, 0.376], ["Ga", 0.3333, 0.1667, 0.376], ["Ga", 0.5, 0.5, 0.376], ["Ga", 0.6667, 0.8333, 0.376], ["Ga", 0.5, 0.0, 0.376], ["Ga", 0.6667, 0.3333, 0.376], ["Ga", 0.8333, 0.6667, 0.376], ["Ga", 0.8333, 0.1667, 0.376], ["N", 0.1667, 0.6667, 0.3623], ["N", 0.3333, 1.0, 0.3623], ["N", 0.1667, 0.1667, 0.3623], ["N", 0.3333, 0.5, 0.3623], ["N", 0.5, 0.8333, 0.3623], ["N", 0.5, 0.3333, 0.3623], ["N", 0.6667, 0.6667, 0.3623], ["N", 0.8333, 1.0, 0.3623], ["N", 0.6667, 0.1667, 0.3623], ["N", 0.8333, 0.5, 0.3623], ["N", 0.0, 0.8333, 0.3623], ["N", 1.0, 0.3333, 0.3623], ["H", 0.3333, 1.0, 0.3406], ["H", 0.1667, 0.1667, 0.3406], ["H", 0.3333, 0.5, 0.3406], ["H", 0.5, 0.8333, 0.3406], ["H", 0.6667, 0.6667, 0.3406], ["H", 0.6667, 0.1667, 0.3406], ["H", 0.8333, 0.5, 0.3406], ["H", 0.0, 0.8333, 0.3406], ["H", 1.0, 0.3333, 0.3406], ["Ga", 0.9971, 0.5006, 0.0017], ["Ga", 0.1639, 0.8345, 0.9969], ["Ga", 0.993, 0.9978, 0.0003], ["Ga", 0.1652, 0.3293, 0.9958], ["Ga", 0.334, 0.6656, 0.9983], ["Ga", 0.3363, 0.1671, 0.0009], ["Ga", 0.4987, 0.4984, 0.9974], ["Ga", 0.6685, 0.8353, 0.9983], ["Ga", 0.4995, 0.9987, 0.0075], ["Ga", 0.6635, 0.3314, 0.0018], ["Ga", 0.832, 0.6643, 0.0072], ["Ga", 0.8332, 0.1652, 0.0015], ["N", 0.1683, 0.67, 0.0129], ["N", 0.3307, 0.997, 0.0138], ["N", 0.1652, 0.1642, 0.0128], ["N", 0.3316, 0.4967, 0.0117], ["N", 0.5007, 0.8313, 0.0135], ["N", 0.4987, 0.3356, 0.0143], ["N", 0.6641, 0.6661, 0.0129], ["N", 0.8292, 0.9974, 0.0148], ["N", 0.6657, 0.1658, 0.0154], ["N", 0.8289, 0.4972, 0.0159], ["N", 0.9992, 0.833, 0.0136], ["N", 0.0028, 0.3339, 0.0131], ["Ga", 0.1677, 0.6679, 0.0545], ["Ga", 0.3311, 0.9995, 0.0559], ["Ga", 0.1664, 0.1675, 0.0545], ["Ga", 0.3323, 0.4985, 0.0539], ["Ga", 0.5, 0.831, 0.0557], ["Ga", 0.4996, 0.3343, 0.0553], ["Ga", 0.6642, 0.6662, 0.0555], ["Ga", 0.8327, 0.9993, 0.0556], ["Ga", 0.6681, 0.1678, 0.0567], ["Ga", 0.8332, 0.4986, 0.057], ["Ga", 0.002, 0.8351, 0.0557], ["Ga", 0.0019, 0.3335, 0.0548], ["N", 0.0, 0.5, 0.0689], ["N", 0.1667, 0.8333, 0.0689], ["N", 0.0, 0.0, 0.0689], ["N", 0.1667, 0.3333, 0.0689], ["N", 0.3333, 0.6667, 0.0689], ["N", 0.3333, 0.1667, 0.0689], ["N", 0.5, 0.5, 0.0689], ["N", 0.6667, 0.8333, 0.0689], ["N", 0.5, 0.0, 0.0689], ["N", 0.6667, 0.3333, 0.0689], ["N", 0.8333, 0.6667, 0.0689], ["N", 0.8333, 0.1667, 0.0689], ["Ga", 0.0, 0.5, 0.1105], ["Ga", 0.1667, 0.8333, 0.1105], ["Ga", 0.0, 0.0, 0.1105], ["Ga", 0.1667, 0.3333, 0.1105], ["Ga", 0.3333, 0.6667, 0.1105], ["Ga", 0.3333, 0.1667, 0.1105], ["Ga", 0.5, 0.5, 0.1105], ["Ga", 0.6667, 0.8333, 0.1105], ["Ga", 0.5, 0.0, 0.1105], ["Ga", 0.6667, 0.3333, 0.1105], ["Ga", 0.8333, 0.6667, 0.1105], ["Ga", 0.8333, 0.1667, 0.1105], ["N", 0.1667, 0.6667, 0.1241], ["N", 0.3333, 1.0, 0.1241], ["N", 0.1667, 0.1667, 0.1241], ["N", 0.3333, 0.5, 0.1241], ["N", 0.5, 0.8333, 0.1241], ["N", 0.5, 0.3333, 0.1241], ["N", 0.6667, 0.6667, 0.1241], ["N", 0.8333, 1.0, 0.1241], ["N", 0.6667, 0.1667, 0.1241], ["N", 0.8333, 0.5, 0.1241], ["N", 0.0, 0.8333, 0.1241], ["N", 1.0, 0.3333, 0.1241], ["Ga", 0.1667, 0.6667, 0.1658], ["Ga", 0.3333, 1.0, 0.1658], ["Ga", 0.1667, 0.1667, 0.1658], ["Ga", 0.3333, 0.5, 0.1658], ["Ga", 0.5, 0.8333, 0.1658], ["Ga", 0.5, 0.3333, 0.1658], ["Ga", 0.6667, 0.6667, 0.1658], ["Ga", 0.8333, 1.0, 0.1658], ["Ga", 0.6667, 0.1667, 0.1658], ["Ga", 0.8333, 0.5, 0.1658], ["Ga", 0.0, 0.8333, 0.1658], ["Ga", 1.0, 0.3333, 0.1658], ["N", 0.0, 0.5, 0.1794], ["N", 0.1667, 0.8333, 0.1794], ["N", 0.0, 0.0, 0.1794], ["N", 0.1667, 0.3333, 0.1794], ["N", 0.3333, 0.6667, 0.1794], ["N", 0.3333, 0.1667, 0.1794], ["N", 0.5, 0.5, 0.1794], ["N", 0.6667, 0.8333, 0.1794], ["N", 0.5, 0.0, 0.1794], ["N", 0.6667, 0.3333, 0.1794], ["N", 0.8333, 0.6667, 0.1794], ["N", 0.8333, 0.1667, 0.1794], ["Ga", 0.0, 0.5, 0.2211], ["Ga", 0.1667, 0.8333, 0.2211], ["Ga", 0.0, 0.0, 0.2211], ["Ga", 0.1667, 0.3333, 0.2211], ["Ga", 0.3333, 0.6667, 0.2211], ["Ga", 0.3333, 0.1667, 0.2211], ["Ga", 0.5, 0.5, 0.2211], ["Ga", 0.6667, 0.8333, 0.2211], ["Ga", 0.5, 0.0, 0.2211], ["Ga", 0.6667, 0.3333, 0.2211], ["Ga", 0.8333, 0.6667, 0.2211], ["Ga", 0.8333, 0.1667, 0.2211], ["N", 0.1667, 0.6667, 0.2347], ["N", 0.3333, 1.0, 0.2347], ["N", 0.1667, 0.1667, 0.2347], ["N", 0.3333, 0.5, 0.2347], ["N", 0.5, 0.8333, 0.2347], ["N", 0.5, 0.3333, 0.2347], ["N", 0.6667, 0.6667, 0.2347], ["N", 0.8333, 1.0, 0.2347], ["N", 0.6667, 0.1667, 0.2347], ["N", 0.8333, 0.5, 0.2347], ["N", 0.0, 0.8333, 0.2347], ["N", 1.0, 0.3333, 0.2347], ["H", 0.3333, 1.0, 0.2564], ["H", 0.1667, 0.1667, 0.2564], ["H", 0.3333, 0.5, 0.2564], ["H", 0.5, 0.8333, 0.2564], ["H", 0.6667, 0.6667, 0.2564], ["H", 0.6667, 0.1667, 0.2564], ["H", 0.8333, 0.5, 0.2564], ["H", 0.0, 0.8333, 0.2564], ["H", 1.0, 0.3333, 0.2564], ["Tm", 0.2062, 0.4933, 0.833], ["O", 0.1185, 0.7814, 0.6333], ["O", 0.9203, 0.648, 0.8755], ["O", 0.7204, 0.417, 0.6352], ["O", 0.3523, 0.597, 0.9042], ["Tm", 0.939, 0.5896, 0.6521], ["Tm", 0.0562, 0.8589, 0.8907], ["O", 0.974, 0.9976, 0.9619], ["O", 0.661, 0.6408, 0.8954], ["O", 0.9201, 0.4611, 0.6874], ["O", 0.8984, 0.4144, 0.7477], ["O", 0.7225, 0.2231, 0.7959], ["Tm", 0.8785, 0.3961, 0.8178], ["O", 0.7496, 0.5644, 0.726], ["O", 0.5908, 0.3999, 0.773], ["Tm", 0.3947, 0.7925, 0.8841], ["Tm", 0.6509, 0.0122, 0.6631], ["O", 0.9697, 0.516, 0.9645], ["O", 0.0286, 0.6944, 0.7489], ["O", 0.0189, 0.9424, 0.7266], ["O", 0.6701, 0.3473, 0.9084], ["O", 0.3333, 0.0444, 0.7476], ["Tm", 0.0152, 0.5201, 0.8794], ["Tm", 0.4534, 0.0717, 0.7084], ["O", 0.355, 0.4939, 0.8037], ["Tm", 0.3248, 0.5057, 0.6607], ["O", 0.9863, 0.97, 0.6349], ["Tm", 0.8274, 0.2091, 0.7592], ["O", 0.4405, 0.9093, 0.7897], ["O", 0.2747, 0.0522, 0.6864], ["O", 0.0433, 0.3625, 0.8023], ["Tm", 0.1667, 0.1202, 0.9407], ["Tm", 0.9874, 0.7386, 0.8307], ["Tm", 0.2148, 0.1289, 0.7233], ["O", 0.341, 0.6718, 0.9597], ["Tm", 0.6973, 0.1379, 0.8728], ["O", 0.8129, 0.1686, 0.9089], ["Tm", 0.7091, 0.8114, 0.8626], ["O", 0.6096, 0.8604, 0.8999], ["O", 0.2957, 0.6936, 0.745], ["Tm", 0.2023, 0.3936, 0.9117], ["O", 0.3304, 0.6716, 0.6386], ["Tm", 0.4741, 0.7277, 0.7952], ["O", 0.8187, 0.1599, 0.9633], ["O", 0.8435, 0.6964, 0.6711], ["Tm", 0.8272, 0.5439, 0.7642], ["O", 0.7043, 0.8779, 0.6982], ["O", 0.1795, 0.7378, 0.8988], ["Tm", 0.0994, 0.5627, 0.72], ["Tm", 0.7385, 0.3344, 0.7095], ["Tm", 0.0051, 0.1132, 0.8607], ["O", 0.4757, 0.9781, 0.6366], ["Tm", 0.519, 0.1685, 0.7785], ["O", 0.4535, 0.8902, 0.6941], ["Tm", 0.9034, 0.0432, 0.7152], ["O", 0.1719, 0.2017, 0.829], ["O", 0.2072, 0.9671, 0.8609], ["O", 0.9776, 0.1428, 0.7578], ["O", 0.356, 0.1867, 0.634], ["O", 0.0449, 0.4543, 0.9192], ["Tm", 0.5401, 0.6744, 0.9291], ["O", 0.6236, 0.7131, 0.8228], ["Tm", 0.5582, 0.503, 0.8096], ["Tm", 0.9904, 0.3162, 0.6679], ["Tm", 0.1597, 0.112, 0.6551], ["O", 0.1084, 0.3613, 0.8695], ["Tm", 0.8179, 0.0105, 0.9341], ["O", 0.6681, 0.8352, 0.9596], ["Tm", 0.9539, 0.7473, 0.7102], ["O", 0.626, 0.1582, 0.7401], ["O", 0.6594, 0.3194, 0.9638], ["O", 0.3617, 0.722, 0.8407], ["Tm", 0.3349, 0.1946, 0.8519], ["O", 0.0865, 0.1699, 0.6918], ["O", 0.8172, 0.5639, 0.8106], ["O", 0.6144, 0.186, 0.6773], ["O", 0.1711, 0.3147, 0.6392], ["O", 0.5489, 0.6707, 0.7581], ["O", 0.4134, 0.1364, 0.818], ["Tm", 0.6667, 0.7095, 0.667], ["O", 0.0143, 0.0323, 0.9044], ["Tm", 0.8284, 0.3285, 0.9383], ["O", 0.4846, 0.5891, 0.6965], ["Tm", 0.5079, 0.3288, 0.9368], ["O", 0.0212, 0.4697, 0.6342], ["Tm", 0.492, 0.7523, 0.7215], ["O", 0.1189, 0.7234, 0.6913], ["O", 0.3517, 0.1649, 0.9621], ["Tm", 0.1593, 0.6596, 0.942], ["O", 0.5247, 0.3985, 0.8483], ["O", 0.1584, 0.8348, 0.8045], ["O", 0.066, 0.5793, 0.8361], ["O", 0.9266, 0.8762, 0.8551], ["O", 0.4809, 0.0009, 0.868], ["Tm", 0.3474, 0.9264, 0.8297], ["Tm", 0.6993, 0.4878, 0.8763], ["O", 0.7952, 0.0378, 0.8531], ["Tm", 0.1599, 0.2711, 0.7848], ["O", 0.8132, 0.3583, 0.86], ["Tm", 0.5134, 0.4689, 0.7348], ["O", 0.5099, 0.3151, 0.7051], ["O", 0.5123, 0.506, 0.6412], ["O", 0.6541, 0.8427, 0.6375], ["O", 0.831, 0.1597, 0.6393], ["O", 0.1784, 0.4725, 0.6919], ["O", 0.5172, 0.5039, 0.9581], ["O", 0.1673, 0.3035, 0.9563], ["Tm", 0.5318, 0.3117, 0.6583], ["O", 0.3041, 0.3091, 0.7509], ["Tm", 0.29, 0.8231, 0.6597], ["Tm", 0.2384, 0.8362, 0.764], ["O", 0.1568, 0.8402, 0.9583], ["O", 0.8451, 0.1975, 0.7067], ["O", 0.3128, 0.2659, 0.9071]]}, "structure_after_r2scan": {"lattice_angstrom": [[9.567, 5.524, 0.0], [-9.567, 5.524, 0.0], [0.0, 0.0, 46.996]], "sites_fractional": [["Ga", 0.0124, 0.4953, 0.5961], ["Ga", 0.1605, 0.828, 0.5952], ["Ga", 0.9938, 0.9955, 0.5965], ["Ga", 0.1652, 0.328, 0.5988], ["Ga", 0.3359, 0.6719, 0.5984], ["Ga", 0.3375, 0.1682, 0.5952], ["Ga", 0.5022, 0.5001, 0.5998], ["Ga", 0.6665, 0.8404, 0.5984], ["Ga", 0.4968, 0.0, 0.5977], ["Ga", 0.68, 0.3456, 0.5979], ["Ga", 0.835, 0.6678, 0.589], ["Ga", 0.8339, 0.1661, 0.5998], ["N", 0.171, 0.6657, 0.5822], ["N", 0.33, 0.9975, 0.583], ["N", 0.1668, 0.1648, 0.5835], ["N", 0.3346, 0.5001, 0.5858], ["N", 0.5001, 0.8349, 0.5832], ["N", 0.5078, 0.3393, 0.5838], ["N", 0.6661, 0.6685, 0.5847], ["N", 0.8307, 0.0014, 0.5832], ["N", 0.6679, 0.1709, 0.5851], ["N", 0.8464, 0.5054, 0.5823], ["N", 0.9992, 0.8344, 0.581], ["N", 0.0008, 0.3251, 0.583], ["Ga", 0.1677, 0.6663, 0.5416], ["Ga", 0.3335, 0.9997, 0.5418], ["Ga", 0.1664, 0.167, 0.5422], ["Ga", 0.3328, 0.4999, 0.5432], ["Ga", 0.4994, 0.8334, 0.5422], ["Ga", 0.5015, 0.3348, 0.5423], ["Ga", 0.664, 0.6671, 0.5418], ["Ga", 0.8327, 0.0008, 0.5423], ["Ga", 0.6672, 0.1669, 0.543], ["Ga", 0.8351, 0.4988, 0.5408], ["Ga", 0.0017, 0.8355, 0.5402], ["Ga", 0.9999, 0.3309, 0.5421], ["N", 0.0, 0.5, 0.5281], ["N", 0.1667, 0.8333, 0.5281], ["N", 0.0, 0.0, 0.5281], ["N", 0.1667, 0.3333, 0.5281], ["N", 0.3333, 0.6667, 0.5281], ["N", 0.3333, 0.1667, 0.5281], ["N", 0.5, 0.5, 0.5281], ["N", 0.6667, 0.8333, 0.5281], ["N", 0.5, 0.0, 0.5281], ["N", 0.6667, 0.3333, 0.5281], ["N", 0.8333, 0.6667, 0.5281], ["N", 0.8333, 0.1667, 0.5281], ["Ga", 0.0, 0.5, 0.4865], ["Ga", 0.1667, 0.8333, 0.4865], ["Ga", 0.0, 0.0, 0.4865], ["Ga", 0.1667, 0.3333, 0.4865], ["Ga", 0.3333, 0.6667, 0.4865], ["Ga", 0.3333, 0.1667, 0.4865], ["Ga", 0.5, 0.5, 0.4865], ["Ga", 0.6667, 0.8333, 0.4865], ["Ga", 0.5, 0.0, 0.4865], ["Ga", 0.6667, 0.3333, 0.4865], ["Ga", 0.8333, 0.6667, 0.4865], ["Ga", 0.8333, 0.1667, 0.4865], ["N", 0.1667, 0.6667, 0.4729], ["N", 0.3333, 1.0, 0.4729], ["N", 0.1667, 0.1667, 0.4729], ["N", 0.3333, 0.5, 0.4729], ["N", 0.5, 0.8333, 0.4729], ["N", 0.5, 0.3333, 0.4729], ["N", 0.6667, 0.6667, 0.4729], ["N", 0.8333, 1.0, 0.4729], ["N", 0.6667, 0.1667, 0.4729], ["N", 0.8333, 0.5, 0.4729], ["N", 0.0, 0.8333, 0.4729], ["N", 1.0, 0.3333, 0.4729], ["Ga", 0.1667, 0.6667, 0.4312], ["Ga", 0.3333, 1.0, 0.4312], ["Ga", 0.1667, 0.1667, 0.4312], ["Ga", 0.3333, 0.5, 0.4312], ["Ga", 0.5, 0.8333, 0.4312], ["Ga", 0.5, 0.3333, 0.4312], ["Ga", 0.6667, 0.6667, 0.4312], ["Ga", 0.8333, 1.0, 0.4312], ["Ga", 0.6667, 0.1667, 0.4312], ["Ga", 0.8333, 0.5, 0.4312], ["Ga", 0.0, 0.8333, 0.4312], ["Ga", 1.0, 0.3333, 0.4312], ["N", 0.0, 0.5, 0.4176], ["N", 0.1667, 0.8333, 0.4176], ["N", 0.0, 0.0, 0.4176], ["N", 0.1667, 0.3333, 0.4176], ["N", 0.3333, 0.6667, 0.4176], ["N", 0.3333, 0.1667, 0.4176], ["N", 0.5, 0.5, 0.4176], ["N", 0.6667, 0.8333, 0.4176], ["N", 0.5, 0.0, 0.4176], ["N", 0.6667, 0.3333, 0.4176], ["N", 0.8333, 0.6667, 0.4176], ["N", 0.8333, 0.1667, 0.4176], ["Ga", 0.0, 0.5, 0.376], ["Ga", 0.1667, 0.8333, 0.376], ["Ga", 0.0, 0.0, 0.376], ["Ga", 0.1667, 0.3333, 0.376], ["Ga", 0.3333, 0.6667, 0.376], ["Ga", 0.3333, 0.1667, 0.376], ["Ga", 0.5, 0.5, 0.376], ["Ga", 0.6667, 0.8333, 0.376], ["Ga", 0.5, 0.0, 0.376], ["Ga", 0.6667, 0.3333, 0.376], ["Ga", 0.8333, 0.6667, 0.376], ["Ga", 0.8333, 0.1667, 0.376], ["N", 0.1667, 0.6667, 0.3623], ["N", 0.3333, 1.0, 0.3623], ["N", 0.1667, 0.1667, 0.3623], ["N", 0.3333, 0.5, 0.3623], ["N", 0.5, 0.8333, 0.3623], ["N", 0.5, 0.3333, 0.3623], ["N", 0.6667, 0.6667, 0.3623], ["N", 0.8333, 1.0, 0.3623], ["N", 0.6667, 0.1667, 0.3623], ["N", 0.8333, 0.5, 0.3623], ["N", 0.0, 0.8333, 0.3623], ["N", 1.0, 0.3333, 0.3623], ["H", 0.3333, 1.0, 0.3406], ["H", 0.1667, 0.1667, 0.3406], ["H", 0.3333, 0.5, 0.3406], ["H", 0.5, 0.8333, 0.3406], ["H", 0.6667, 0.6667, 0.3406], ["H", 0.6667, 0.1667, 0.3406], ["H", 0.8333, 0.5, 0.3406], ["H", 0.0, 0.8333, 0.3406], ["H", 1.0, 0.3333, 0.3406], ["Ga", 0.996, 0.5017, 0.0015], ["Ga", 0.1637, 0.8366, 0.9974], ["Ga", 0.9917, 0.998, 0.0], ["Ga", 0.1654, 0.3305, 0.9959], ["Ga", 0.3342, 0.6664, 0.9984], ["Ga", 0.3365, 0.1679, 0.0007], ["Ga", 0.4987, 0.4997, 0.9972], ["Ga", 0.6685, 0.8363, 0.9981], ["Ga", 0.4995, 0.9995, 0.0071], ["Ga", 0.663, 0.3326, 0.0014], ["Ga", 0.8323, 0.6645, 0.0065], ["Ga", 0.8323, 0.1658, 0.001], ["N", 0.1681, 0.6708, 0.0129], ["N", 0.3313, 0.9984, 0.014], ["N", 0.165, 0.1646, 0.0127], ["N", 0.3317, 0.4976, 0.0118], ["N", 0.5008, 0.8323, 0.0135], ["N", 0.4984, 0.3366, 0.0142], ["N", 0.6646, 0.667, 0.0127], ["N", 0.8289, 0.9988, 0.0147], ["N", 0.6654, 0.1669, 0.0151], ["N", 0.8282, 0.4976, 0.016], ["N", 0.9983, 0.8337, 0.0138], ["N", 0.0022, 0.3347, 0.0128], ["Ga", 0.1677, 0.6679, 0.0544], ["Ga", 0.3313, 0.9997, 0.0558], ["Ga", 0.1663, 0.1674, 0.0543], ["Ga", 0.3323, 0.4985, 0.0538], ["Ga", 0.5, 0.8313, 0.0555], ["Ga", 0.4996, 0.3345, 0.0551], ["Ga", 0.6643, 0.6663, 0.0551], ["Ga", 0.8326, 0.9996, 0.0554], ["Ga", 0.6681, 0.1679, 0.0564], ["Ga", 0.8329, 0.4988, 0.0568], ["Ga", 0.0015, 0.835, 0.0556], ["Ga", 0.0018, 0.3336, 0.0545], ["N", 0.0, 0.5, 0.0689], ["N", 0.1667, 0.8333, 0.0689], ["N", 0.0, 0.0, 0.0689], ["N", 0.1667, 0.3333, 0.0689], ["N", 0.3333, 0.6667, 0.0689], ["N", 0.3333, 0.1667, 0.0689], ["N", 0.5, 0.5, 0.0689], ["N", 0.6667, 0.8333, 0.0689], ["N", 0.5, 0.0, 0.0689], ["N", 0.6667, 0.3333, 0.0689], ["N", 0.8333, 0.6667, 0.0689], ["N", 0.8333, 0.1667, 0.0689], ["Ga", 0.0, 0.5, 0.1105], ["Ga", 0.1667, 0.8333, 0.1105], ["Ga", 0.0, 0.0, 0.1105], ["Ga", 0.1667, 0.3333, 0.1105], ["Ga", 0.3333, 0.6667, 0.1105], ["Ga", 0.3333, 0.1667, 0.1105], ["Ga", 0.5, 0.5, 0.1105], ["Ga", 0.6667, 0.8333, 0.1105], ["Ga", 0.5, 0.0, 0.1105], ["Ga", 0.6667, 0.3333, 0.1105], ["Ga", 0.8333, 0.6667, 0.1105], ["Ga", 0.8333, 0.1667, 0.1105], ["N", 0.1667, 0.6667, 0.1241], ["N", 0.3333, 1.0, 0.1241], ["N", 0.1667, 0.1667, 0.1241], ["N", 0.3333, 0.5, 0.1241], ["N", 0.5, 0.8333, 0.1241], ["N", 0.5, 0.3333, 0.1241], ["N", 0.6667, 0.6667, 0.1241], ["N", 0.8333, 1.0, 0.1241], ["N", 0.6667, 0.1667, 0.1241], ["N", 0.8333, 0.5, 0.1241], ["N", 0.0, 0.8333, 0.1241], ["N", 1.0, 0.3333, 0.1241], ["Ga", 0.1667, 0.6667, 0.1658], ["Ga", 0.3333, 1.0, 0.1658], ["Ga", 0.1667, 0.1667, 0.1658], ["Ga", 0.3333, 0.5, 0.1658], ["Ga", 0.5, 0.8333, 0.1658], ["Ga", 0.5, 0.3333, 0.1658], ["Ga", 0.6667, 0.6667, 0.1658], ["Ga", 0.8333, 1.0, 0.1658], ["Ga", 0.6667, 0.1667, 0.1658], ["Ga", 0.8333, 0.5, 0.1658], ["Ga", 0.0, 0.8333, 0.1658], ["Ga", 1.0, 0.3333, 0.1658], ["N", 0.0, 0.5, 0.1794], ["N", 0.1667, 0.8333, 0.1794], ["N", 0.0, 0.0, 0.1794], ["N", 0.1667, 0.3333, 0.1794], ["N", 0.3333, 0.6667, 0.1794], ["N", 0.3333, 0.1667, 0.1794], ["N", 0.5, 0.5, 0.1794], ["N", 0.6667, 0.8333, 0.1794], ["N", 0.5, 0.0, 0.1794], ["N", 0.6667, 0.3333, 0.1794], ["N", 0.8333, 0.6667, 0.1794], ["N", 0.8333, 0.1667, 0.1794], ["Ga", 0.0, 0.5, 0.2211], ["Ga", 0.1667, 0.8333, 0.2211], ["Ga", 0.0, 0.0, 0.2211], ["Ga", 0.1667, 0.3333, 0.2211], ["Ga", 0.3333, 0.6667, 0.2211], ["Ga", 0.3333, 0.1667, 0.2211], ["Ga", 0.5, 0.5, 0.2211], ["Ga", 0.6667, 0.8333, 0.2211], ["Ga", 0.5, 0.0, 0.2211], ["Ga", 0.6667, 0.3333, 0.2211], ["Ga", 0.8333, 0.6667, 0.2211], ["Ga", 0.8333, 0.1667, 0.2211], ["N", 0.1667, 0.6667, 0.2347], ["N", 0.3333, 1.0, 0.2347], ["N", 0.1667, 0.1667, 0.2347], ["N", 0.3333, 0.5, 0.2347], ["N", 0.5, 0.8333, 0.2347], ["N", 0.5, 0.3333, 0.2347], ["N", 0.6667, 0.6667, 0.2347], ["N", 0.8333, 1.0, 0.2347], ["N", 0.6667, 0.1667, 0.2347], ["N", 0.8333, 0.5, 0.2347], ["N", 0.0, 0.8333, 0.2347], ["N", 1.0, 0.3333, 0.2347], ["H", 0.3333, 1.0, 0.2564], ["H", 0.1667, 0.1667, 0.2564], ["H", 0.3333, 0.5, 0.2564], ["H", 0.5, 0.8333, 0.2564], ["H", 0.6667, 0.6667, 0.2564], ["H", 0.6667, 0.1667, 0.2564], ["H", 0.8333, 0.5, 0.2564], ["H", 0.0, 0.8333, 0.2564], ["H", 1.0, 0.3333, 0.2564], ["Tm", 0.2086, 0.5016, 0.8343], ["O", 0.1154, 0.7842, 0.6324], ["O", 0.9149, 0.6522, 0.8759], ["O", 0.7174, 0.4221, 0.6343], ["O", 0.3477, 0.6022, 0.9037], ["Tm", 0.9399, 0.5916, 0.6525], ["Tm", 0.0462, 0.8612, 0.8912], ["O", 0.9697, 0.9968, 0.9618], ["O", 0.6536, 0.6429, 0.895], ["O", 0.9142, 0.4582, 0.6871], ["O", 0.895, 0.4205, 0.7474], ["O", 0.7197, 0.2388, 0.7952], ["Tm", 0.8791, 0.4066, 0.8179], ["O", 0.7445, 0.5643, 0.7257], ["O", 0.5856, 0.408, 0.7727], ["Tm", 0.3904, 0.803, 0.8851], ["Tm", 0.6462, 0.0165, 0.6635], ["O", 0.9664, 0.5221, 0.9647], ["O", 0.0249, 0.6975, 0.7476], ["O", 0.0073, 0.9429, 0.7275], ["O", 0.6652, 0.3413, 0.9075], ["O", 0.3272, 0.0532, 0.7481], ["Tm", 0.0132, 0.5265, 0.88], ["Tm", 0.4466, 0.0791, 0.7085], ["O", 0.3522, 0.4993, 0.8036], ["Tm", 0.318, 0.5071, 0.6602], ["O", 0.981, 0.9697, 0.6341], ["Tm", 0.8224, 0.215, 0.7589], ["O", 0.4338, 0.9101, 0.7889], ["O", 0.2607, 0.0505, 0.6875], ["O", 0.0457, 0.373, 0.8031], ["Tm", 0.1643, 0.12, 0.9411], ["Tm", 0.9873, 0.7508, 0.8314], ["Tm", 0.2019, 0.1315, 0.7244], ["O", 0.3414, 0.6744, 0.9597], ["Tm", 0.6899, 0.147, 0.8741], ["O", 0.8242, 0.1778, 0.9077], ["Tm", 0.699, 0.8173, 0.8619], ["O", 0.6067, 0.8694, 0.9009], ["O", 0.2896, 0.6975, 0.7437], ["Tm", 0.1994, 0.3971, 0.9119], ["O", 0.3276, 0.6761, 0.6381], ["Tm", 0.4702, 0.7308, 0.7943], ["O", 0.8149, 0.1609, 0.9629], ["O", 0.8363, 0.6948, 0.6704], ["Tm", 0.8243, 0.5505, 0.7645], ["O", 0.6947, 0.8798, 0.6969], ["O", 0.1739, 0.7436, 0.8995], ["Tm", 0.0924, 0.5628, 0.72], ["Tm", 0.7311, 0.3422, 0.7097], ["Tm", 0.9938, 0.1233, 0.8619], ["O", 0.4727, 0.9808, 0.6361], ["Tm", 0.5133, 0.1799, 0.7786], ["O", 0.4473, 0.8968, 0.6936], ["Tm", 0.8914, 0.0418, 0.7158], ["O", 0.1665, 0.2061, 0.8309], ["O", 0.19, 0.9552, 0.8592], ["O", 0.9779, 0.1517, 0.7578], ["O", 0.3507, 0.1865, 0.6339], ["O", 0.0455, 0.4602, 0.9199], ["Tm", 0.5358, 0.6782, 0.929], ["O", 0.6212, 0.7171, 0.8218], ["Tm", 0.5554, 0.5055, 0.8103], ["Tm", 0.9831, 0.3135, 0.6688], ["Tm", 0.1523, 0.111, 0.6553], ["O", 0.1039, 0.3669, 0.8701], ["Tm", 0.8155, 0.0124, 0.9333], ["O", 0.6665, 0.8373, 0.9595], ["Tm", 0.9485, 0.751, 0.7097], ["O", 0.6198, 0.1666, 0.7402], ["O", 0.6595, 0.3247, 0.9635], ["O", 0.3669, 0.7326, 0.8416], ["Tm", 0.3281, 0.1921, 0.8534], ["O", 0.0719, 0.1678, 0.6913], ["O", 0.8124, 0.5704, 0.8116], ["O", 0.609, 0.1912, 0.6769], ["O", 0.1665, 0.3138, 0.6389], ["O", 0.545, 0.6778, 0.7569], ["O", 0.4045, 0.138, 0.818], ["Tm", 0.6606, 0.7109, 0.6662], ["O", 0.011, 0.0405, 0.9047], ["Tm", 0.8287, 0.3312, 0.9382], ["O", 0.4783, 0.5918, 0.6957], ["Tm", 0.5058, 0.3303, 0.9365], ["O", 0.0196, 0.4695, 0.6341], ["Tm", 0.4844, 0.7551, 0.7204], ["O", 0.1084, 0.7199, 0.6897], ["O", 0.3523, 0.1664, 0.9621], ["Tm", 0.158, 0.6644, 0.9425], ["O", 0.5173, 0.398, 0.8488], ["O", 0.1529, 0.8377, 0.8035], ["O", 0.0687, 0.5903, 0.837], ["O", 0.9155, 0.8816, 0.856], ["O", 0.4708, 0.0108, 0.8687], ["Tm", 0.3421, 0.9268, 0.829], ["Tm", 0.6953, 0.4894, 0.876], ["O", 0.7829, 0.0436, 0.8525], ["Tm", 0.1577, 0.2772, 0.7861], ["O", 0.8115, 0.3657, 0.8599], ["Tm", 0.507, 0.4729, 0.7345], ["O", 0.5026, 0.3202, 0.7044], ["O", 0.5077, 0.5092, 0.6402], ["O", 0.6508, 0.8473, 0.6368], ["O", 0.8263, 0.1612, 0.6389], ["O", 0.1723, 0.4733, 0.6915], ["O", 0.5143, 0.506, 0.9579], ["O", 0.1664, 0.3049, 0.9566], ["Tm", 0.5277, 0.318, 0.6577], ["O", 0.2984, 0.3163, 0.751], ["Tm", 0.2861, 0.8283, 0.6595], ["Tm", 0.2343, 0.8413, 0.7633], ["O", 0.1555, 0.8459, 0.9589], ["O", 0.8355, 0.1976, 0.7072], ["O", 0.3099, 0.264, 0.9069]]}, "definitions": "The barrier for holes is the channel's valence edge less the insulator's, and that for electrons is the insulator's conduction edge less the channel's. By our own rule, the glass's valence edge passes over one filled level for every 20 anions, which in oxides usually puts it 0.2 to 0.7 eV under the highest, and with nitrogen can put it further. Its conduction edge passes over up to as many empty levels that are spread over fewer than ten atoms.", "run_times": ["r²SCAN and HSE06 on the channel's crystal in our DFT code (4 atoms): 11 s on 16 vCPUs (Intel Xeon).", "melt, quench and vibrations of the glass with PET-MAD, 6 runs (100 atoms): 1,040 to 2,305 s each on 4 vCPUs (AMD EPYC, Intel Xeon).", "r²SCAN relaxation of the glass in our DFT code, 6 runs (100 atoms): 101 to 878 s each on 16 vCPUs (AMD EPYC, Intel Xeon).", "levels of the glass in our DFT code, once with HSE06 and twice with dielectric-dependent PBE0, 6 runs (100 atoms): 205 to 472 s each on 16 vCPUs (AMD EPYC, Intel Xeon).", "melt and quench of the insulator on the channel with PET-MAD, 10 runs (282 atoms): 677 to 1,463 s each on 16 vCPUs (AMD EPYC, Intel Xeon).", "r²SCAN relaxation of the stack in our DFT code, 10 runs (372 atoms): 335 to 984 s each on 16 vCPUs (AMD EPYC, Intel Xeon)."]}